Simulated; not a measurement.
{"formula": "NaLi2PO4", "space_group": "Pnma", "property": "phonon spectrum", "method": {"name": "harmonic phonons by finite displacements in r²SCAN", "program": "The DFT code for the forces and phonopy 4.13 for the interpolation, with our own scripts for the force constants and sums", "known_error": "In our tests of r²SCAN on insulators without moments, the highest optical frequency at Γ, without any longitudinal shift, was typically 1.3% from the measured one (91 crystals) and the entropy at 298 K 1.2% (62), with nine in ten within about 6 and 4%, but one soft polar mode was 30% too low."}, "notes": ["The force constants are from frozen waves at 8 distinct wavevectors, on a superlattice that is at least 9 Å across.", "The LO–TO splitting is from Born charges and ε∞ found by perturbation theory with r²SCAN.", "The optical frequencies at Γ are without the shift of the longitudinal modes.", "On a superlattice under 10 Å across the displacements may be off by 5% or more, since it has few of the long waves on which they rest.", "The sums over the modes are given whether or not the crystal survives to each temperature, and leave out anharmonicity and thermal expansion.", "An instability between the calculated wavevectors could be missed, as could a weak one to a uniform strain.", "The Debye temperature is that of a Debye spectrum with the same mean frequency, and can lie far from the usual one, which rests on the sound waves.", "The dispersion's lines are in the reciprocal axes of the conventional cell, and run from Γ up to the wave that doubles the primitive cell. A point with * is interpolated, which is least sure for the lowest branches, and can make a real mode imaginary. At ζ = 0 the longitudinal modes have their shift for that direction. On a superlattice under 10 Å across, a low mode with * can be off by half or more, as one was in our test of HfVGe. Only the lowest and the highest modes are listed, and … stands for the rest.", "Wavevectors q are in the reciprocal axes of the conventional cell.", "The remaining notes are on the crystal's structure and ground state.", "The gap in r²SCAN is typically 20 to 30% too narrow, by our tests."], "structure": {"cell": {"a": 9.944, "b": 6.867, "c": 4.899}, "sites": [["Na", "4c", 0.1122, 0.25, 0.2389], ["Li", "8d", 0.1558, 0.0004, 0.7092], ["P", "4c", 0.4027, 0.25, 0.7023], ["O", "4c", 0.0562, 0.25, 0.7428], ["O", "4c", 0.3804, 0.25, 0.3888], ["O", "8d", 0.1618, 0.5657, 0.3251]], "relaxed_in": "r²SCAN", "starting_structure": "a measured one from the Crystallography Open Database"}, "values": {"has_imaginary_modes": false, "highest_frequency_cm-1": 1135, "optical_frequencies_at_gamma_cm-1": [76, 78, 93, 99, 114, 126, 128, 137, 149, 151, 167, 168, 171, 177, 178, 180, 192, 195, 204, 208, 216, 218, 219, 228, 238, 243, 246, 246, 294, 309, 309, 310, 316, 372, 374, 380, 383, 390, 395, 397, 413, 414, 424, 427, 430, 432, 433, 435, 436, 437, 437, 438, 442, 444, 453, 461, 463, 464, 480, 482, 490, 498, 500, 502, 509, 576, 578, 583, 584, 585, 592, 596, 598, 598, 612, 624, 640, 934, 937, 939, 941, 999, 1005, 1014, 1016, 1019, 1036, 1040, 1045, 1046, 1078, 1090, 1119], "highest_longitudinal_frequency_at_gamma_cm-1": 1135, "frequencies_at_zone_boundary_cm-1": {"q = (1/2, 0, 0)": [48, 48, 76, 76, 86, 86, 109, 109, 125, 125, 139, 139, 164, 164, 167, 167, 172, 172, 186, 186, 194, 194, 217, 217, 225, 225, 225, 225, 242, 242, 280, 280, 308, 308, 313, 313, 370, 370, 381, 381, 392, 392, 413, 413, 420, 420, 428, 428, 432, 432, 435, 435, 441, 441, 446, 446, 450, 450, 462, 462, 485, 485, 495, 495, 500, 500, 506, 506, 578, 578, 585, 585, 594, 594, 595, 595, 618, 618, 630, 630, 937, 937, 940, 940, 1003, 1003, 1016, 1016, 1033, 1033, 1040, 1040, 1084, 1084, 1122, 1122], "q = (0, 0, 1/2)": [83, 83, 109, 109, 119, 119, 123, 123, 131, 131, 157, 157, 168, 168, 170, 170, 173, 173, 182, 182, 184, 184, 195, 195, 216, 216, 224, 224, 230, 230, 234, 234, 308, 308, 310, 310, 351, 351, 385, 385, 397, 397, 398, 398, 401, 401, 413, 413, 419, 419, 425, 425, 441, 441, 453, 453, 458, 458, 465, 465, 492, 492, 494, 494, 502, 502, 529, 529, 586, 586, 595, 595, 604, 604, 612, 612, 619, 619, 621, 621, 941, 941, 947, 947, 1018, 1018, 1023, 1023, 1059, 1059, 1062, 1062, 1079, 1079, 1081, 1081], "q = (1/2, 1/2, 0)": [83, 83, 83, 83, 109, 109, 109, 109, 137, 137, 137, 137, 174, 174, 174, 174, 202, 202, 202, 202, 206, 206, 206, 206, 235, 235, 235, 235, 253, 253, 253, 253, 270, 270, 270, 270, 381, 381, 381, 381, 402, 402, 402, 402, 422, 422, 422, 422, 436, 436, 436, 436, 444, 444, 444, 444, 456, 456, 456, 456, 471, 471, 471, 471, 515, 515, 515, 515, 587, 587, 587, 587, 590, 590, 590, 590, 626, 626, 626, 626, 939, 939, 939, 939, 1008, 1008, 1008, 1008, 1031, 1031, 1031, 1031, 1112, 1112, 1112, 1112], "q = (0, 1/2, 0)": [90, 90, 101, 101, 108, 108, 109, 109, 136, 136, 138, 138, 160, 160, 163, 163, 182, 182, 196, 196, 208, 208, 229, 229, 234, 234, 244, 244, 247, 247, 259, 259, 269, 269, 277, 277, 375, 375, 385, 385, 402, 402, 402, 402, 416, 416, 433, 433, 433, 433, 438, 438, 440, 440, 442, 442, 453, 453, 454, 454, 460, 460, 492, 492, 503, 503, 521, 521, 584, 584, 587, 587, 589, 589, 593, 593, 624, 624, 631, 631, 936, 936, 940, 940, 1006, 1006, 1010, 1010, 1027, 1027, 1032, 1032, 1108, 1108, 1118, 1118], "q = (1/2, 1/2, 1/2)": [99, 99, 99, 99, 138, 138, 138, 138, 150, 150, 150, 150, 174, 174, 174, 174, 180, 180, 180, 180, 201, 201, 201, 201, 231, 231, 231, 231, 249, 249, 249, 249, 253, 253, 253, 253, 379, 379, 379, 379, 395, 395, 395, 395, 404, 404, 404, 404, 433, 433, 433, 433, 439, 439, 439, 439, 464, 464, 464, 464, 485, 485, 485, 485, 520, 520, 520, 520, 581, 581, 581, 581, 604, 604, 604, 604, 630, 630, 630, 630, 944, 944, 944, 944, 1021, 1021, 1021, 1021, 1054, 1054, 1054, 1054, 1086, 1086, 1086, 1086], "q = (1/2, 0, 1/2)": [104, 104, 106, 106, 120, 120, 131, 131, 134, 134, 149, 149, 159, 159, 172, 172, 174, 174, 178, 178, 196, 196, 204, 204, 207, 207, 219, 219, 223, 223, 229, 229, 309, 309, 310, 310, 351, 351, 386, 386, 395, 395, 399, 399, 408, 408, 412, 412, 417, 417, 425, 425, 444, 444, 447, 447, 456, 456, 462, 462, 496, 496, 501, 501, 504, 504, 528, 528, 588, 588, 589, 589, 607, 607, 613, 613, 617, 617, 620, 620, 944, 944, 944, 944, 1021, 1021, 1022, 1022, 1059, 1059, 1062, 1062, 1075, 1075, 1084, 1084], "q = (0, 1/2, 1/2)": [107, 107, 108, 108, 117, 117, 140, 140, 143, 143, 151, 151, 158, 158, 179, 179, 182, 182, 197, 197, 208, 208, 209, 209, 218, 218, 232, 232, 240, 240, 245, 245, 259, 259, 259, 259, 376, 376, 381, 381, 386, 386, 400, 400, 409, 409, 418, 418, 430, 430, 432, 432, 438, 438, 438, 438, 456, 456, 461, 461, 484, 484, 490, 490, 511, 511, 526, 526, 581, 581, 583, 583, 600, 600, 606, 606, 626, 626, 636, 636, 942, 942, 947, 947, 1018, 1018, 1020, 1020, 1053, 1053, 1063, 1063, 1072, 1072, 1097, 1097]}, "dispersion_cm-1": {"(ζ, 0, 0)": {"ζ = 0": [0, 0, 0, 78, 81, 93, 99, 114, 126, 128, 137, 149, 164, 167, 168, 171, 177, "…", 1045, 1078, 1090, 1119, 1125], "ζ = 1/4*": [25, 39, 49, 67, 91, 97, 97, 116, 120, 128, 139, 145, 159, 164, 165, "…", 1043, 1080, 1088, 1120, 1124], "ζ = 1/2": [48, 48, 76, 76, 86, 86, 109, 109, 125, 125, 139, 139, 164, 164, 167, 167, 172, 172, 186, 186, 194, 194, 217, 217, 225, 225, 225, 225, 242, 242, "…", 1016, 1016, 1033, 1033, 1040, 1040, 1084, 1084, 1122, 1122]}, "(0, ζ, 0)": {"ζ = 0": [0, 0, 0, 76, 78, 93, 99, 114, 126, 128, 137, 149, 151, 167, 168, 171, 177, "…", 1046, 1078, 1090, 1119, 1135], "ζ = 1/4*": [56, 57, 85, 89, 90, 93, 100, 125, 128, 134, 147, 150, 156, 156, 156, "…", 1039, 1091, 1101, 1117, 1130], "ζ = 1/2": [90, 90, 101, 101, 108, 108, 109, 109, 136, 136, 138, 138, 160, 160, 163, 163, 182, 182, 196, 196, 208, 208, 229, 229, 234, 234, 244, 244, 247, 247, "…", 1010, 1010, 1027, 1027, 1032, 1032, 1108, 1108, 1118, 1118]}, "(0, 0, ζ)": {"ζ = 0": [0, 0, 0, 76, 78, 93, 99, 121, 126, 128, 137, 149, 151, 167, 171, 177, 178, "…", 1046, 1078, 1090, 1101, 1122], "ζ = 1/4*": [47, 78, 87, 93, 108, 109, 110, 118, 118, 132, 139, 145, 166, 167, 170, "…", 1060, 1072, 1081, 1095, 1107], "ζ = 1/2": [83, 83, 109, 109, 119, 119, 123, 123, 131, 131, 157, 157, 168, 168, 170, 170, 173, 173, 182, 182, 184, 184, 195, 195, 216, 216, 224, 224, 230, 230, "…", 1023, 1023, 1059, 1059, 1062, 1062, 1079, 1079, 1081, 1081]}}, "density_of_states": {"bin_width_cm-1": 100, "percent_of_modes": [4, 18, 14, 8, 23, 10, 6, 0, 0, 4, 11, 1]}, "mean_frequency_cm-1": 462, "mean_frequency_by_element_cm-1": {"Na": 194, "Li": 429, "P": 642, "O": 500}, "debye_temperature_of_the_mean_frequency_K": 886, "widest_gap_cm-1": 294, "branch_groups": [{"branches": 36, "range_cm-1": [0, 322], "kinetic_energy_percent": {"O": 51, "Na": 32, "P": 11}}, {"branches": 32, "range_cm-1": [350, 533], "kinetic_energy_percent": {"Li": 64, "O": 33}}, {"branches": 12, "range_cm-1": [576, 640], "kinetic_energy_percent": {"O": 70, "P": 17, "Li": 12}}, {"branches": 4, "range_cm-1": [934, 947], "kinetic_energy_percent": {"O": 97}}, {"branches": 12, "range_cm-1": [999, 1135], "kinetic_energy_percent": {"O": 56, "P": 43}}], "zero_point_energy_meV_per_atom": 85.9, "vibrational_free_energy_meV_per_atom": {"50 K": 86, "100 K": 85, "200 K": 78, "298 K": 65, "600 K": -7, "1000 K": -156}, "vibrational_entropy_J_per_K_mol_atoms": {"50 K": 0.7, "100 K": 3.4, "200 K": 9.8, "298 K": 15.8, "600 K": 29.5, "1000 K": 41.2}, "isochoric_heat_capacity_J_per_K_mol_atoms": {"50 K": 2.0, "100 K": 6.1, "200 K": 12.8, "298 K": 16.8, "600 K": 22.0, "1000 K": 23.7}, "isochoric_specific_heat_at_298_K_J_per_g_K": 1.02, "mean_on_site_force_constant_N_per_m": {"Na": 62, "Li": 80, "P": 1030, "O": 331}, "rms_displacement_along_one_axis_at_298_K_Å": {"Na": 0.126, "Li": 0.107, "P": 0.073, "O": 0.095}, "rms_displacement_along_one_axis_at_0_K_Å": {"Na": 0.068, "Li": 0.08, "P": 0.041, "O": 0.059}, "rms_displacement_by_axis_at_298_K_Å": {"Na": {"a": 0.145, "b": 0.091, "c": 0.136}, "Li": {"a": 0.111, "b": 0.103, "c": 0.107}, "P": {"a": 0.078, "b": 0.067, "c": 0.074}, "O": {"a": 0.101, "b": 0.087, "c": 0.097}}}, "ground_state": {"method": "r²SCAN", "program": "dft", "energy_above_hull_meV_per_atom": 0, "magnetic_order": "none"}, "notes_on_the_results": {"notes": ["The zone's boundary is listed only where a wave doubles the cell. The softest mode there has 45% of its kinetic energy on O, 24% on Na and 21% on P, and moves the atoms mostly along c. Na moves furthest."]}, "run_times": {"this_property": ["r²SCAN single point (32 atoms, 32 k-points): 17 s on 4 vCPUs (AMD EPYC).", "r²SCAN single point, 119 runs: from 5 s (32 atoms, 32 k-points) to 22 s (64 atoms, 16 k-points) on 16 vCPUs (AMD EPYC), summing to 26 min.", "r²SCAN DFPT permittivity and Born charges with their ground state (32 atoms, 36 k-points, further k-points of its own for the field's response): 17 s on 16 vCPUs (AMD EPYC).", "phonopy, phonon spectrum and thermal properties from given force constants (32 atoms): 7 s on 4 vCPUs (AMD EPYC).", "phonopy, phonon density of states from given force constants (32 atoms): 3 s on 4 vCPUs (AMD EPYC).", "phonopy, phonon dispersion from given force constants (32 atoms): 2 s on 4 vCPUs (AMD EPYC).", "Together these used 7.1 vCPU-hours."]}}